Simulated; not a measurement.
{"formula": "Rb2MnF6", "space_group": "Fm-3m", "property": "Bader charges", "method": {"name": "r²SCAN+U (U = 1.7 eV on Mn), with Bader's analysis of the density", "program": "our DFT code", "known_error": "In our tests on over 100 crystals, our DFT code's and VASP's mean charges of an element differed by 0.01 e in the median, and by about 0.3 e at most, in perchlorates, where our DFT code's match a calculation with all the electrons."}, "notes": ["A Bader charge is not an oxidation state: in a salt it's usually smaller, and in an alloy it also counts how the atoms share the space.", "Our own script averages the atoms' charges, and gives any maximum of the density on a bond between two like atoms of a non-metal or metalloid to those atoms.", "The remaining notes are on the crystal's structure and ground state.", "In our tests on five chlorides and bromides, the gap in r²SCAN with a U was up to 1.5 eV too narrow. We have tested no fluoride, whose gap may be several eV too narrow.", "r²SCAN+U can choose the wrong magnetic order, or give one to a crystal that really has none."], "caution": "The crystal's structure or ground state is in some doubt; see the notes after the results.", "structure": {"cell": {"a": 8.472}, "sites": [["Rb", "8c", 0.25, 0.25, 0.25], ["Mn", "4a", 0, 0, 0], ["F", "24e", 0.214, 0, 0]], "relaxed_in": "r²SCAN+U (U = 1.7 eV on Mn)", "starting_structure": "a measured one from the Crystallography Open Database"}, "values": {"mean_charges_e": {"Rb": 0.93, "Mn": 2.25, "F": -0.68}, "mean_basin_volumes_Å3": {"Rb": 24.9, "Mn": 6.1, "F": 15.4}}, "ground_state": {"method": "r²SCAN+U", "program": "our DFT code", "energy_above_hull_meV_per_atom": 0, "magnetic_order": "ferromagnetic", "kind_of_order_is_decided_in_this_method": false}, "notes_on_the_results": {"notes": ["The basins leave out 2% of the cell, where the density is under 0.001 electrons per bohr³.", "The remaining notes are on the crystal's structure and ground state.", "The magnetic order is undecided, since the lowest states are too close to rank with confidence.", "The gap depends on the order: in r²SCAN+U and on the same k-points, another state, with opposed spins and no net moment, has a gap that is 0.06 eV wider."]}, "run_times": {"this_property": ["Our DFT code, r²SCAN+U single point with Bader charges (9 atoms, 432 k-points, spin-polarised): 17 s on 4 vCPUs (AMD EPYC)."]}}